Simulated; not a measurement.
{"formula": "Zr6CoGa2H10", "space_group": "P-62c", "property": "magnetic moments under pressure", "method": {"name": "r²SCAN, from cells of slightly less and more volume with the shape and atoms relaxed, at 0 K", "program": "dft", "known_error": "In our tests of r²SCAN on three strongly magnetic metals, the net moment's fall with pressure was within 12% of the measured one in two of them, but three times too small in YFe₂, and in 29 crystals whose d ln m/d ln V was 1 or more, another meta-GGA found no magnetic order in half, and typically differed by a factor of two in the rest."}, "notes": ["The remaining notes are on the crystal's structure and ground state.", "r²SCAN can give a metal moments that are too large, or that the real one lacks, and can choose the wrong order."], "caution": "The crystal's structure or ground state is in some doubt; see the notes after the results.", "values": {"log_moment_slope_with_log_volume": 1.13, "hydrostatic_bulk_modulus_GPa": 131}, "structure": {"cell": {"a": 8.05, "c": 7.085}, "sites": [["Zr", "6g", 0.2649, 0, 0], ["Zr", "6h", 0.0481, 0.6263, 0.25], ["Co", "2b", 0, 0, 0.25], ["Ga", "4f", "1/3", "2/3", 0.5507], ["H", "2a", 0, 0, 0], ["H", "6g", 0.723, 0, 0], ["H", "6h", 0.113, 0.409, 0.25], ["H", "6h", 0.2396, 0.1203, 0.25]], "relaxed_in": "r²SCAN", "starting_structure": "a calculated one from the Materials Cloud three-dimensional crystals database, as copied in the data set Massive Atomic Diversity"}, "ground_state": {"method": "r²SCAN", "program": "dft", "energy_above_hull_meV_per_atom": 95, "magnetic_order": "antiferromagnetic"}, "notes_on_the_results": {"notes": ["With 2% less and more volume (steps of 0.02 in ln V), and the shape and atoms relaxed, in the same magnetic order, the pressure changes by +2.72 and −2.51 GPa, which is a bulk modulus of 131 GPa. Each 1% of volume changes a by 0.36% and c by 0.29%.", "The integral of the spin density's size, which is 0.09 μB per atom, changes by −2.27% when squeezed and by +2.25% when stretched, so d ln m/d ln V is 1.13.", "The remaining notes are on the crystal's structure and ground state.", "The ground state's bands, in r²SCAN, touch or overlap only slightly, and that functional can close a real gap."]}, "run_times": {"this_property": ["r²SCAN relaxation in a fixed cell, 7 runs (38 atoms, 252 k-points, spin-polarised): from 50 s to 2.0 min (both of those: 3 steps) on 16 vCPUs (AMD EPYC), summing to 11 min."]}}